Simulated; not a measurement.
{"formula": "Ti2NbPtN", "space_group": "P4/mmm", "property": "magnetic moments under pressure", "method": {"name": "r²SCAN, from cells of slightly less and more volume with the shape and atoms relaxed, at 0 K", "program": "dft", "known_error": "In our tests of r²SCAN on three strongly magnetic metals, the net moment's fall with pressure was within 12% of the measured one in two of them, but three times too small in YFe₂, and in 29 crystals whose d ln m/d ln V was 1 or more, another meta-GGA found no magnetic order in half, and typically differed by a factor of two in the rest."}, "notes": ["The values leave out spin–orbit coupling."], "caution": "Some of these results are doubtful; see the notes after them.", "structure": {"cell": {"a": 4.085, "c": 4.213}, "sites": [["Ti", "2e", 0, 0.5, 0.5], ["Nb", "1a", 0, 0, 0], ["Pt", "1c", 0.5, 0.5, 0], ["N", "1b", 0, 0, 0.5]], "relaxed_in": "r²SCAN", "starting_structure": "a calculated one from the Alexandria database"}, "values": {"log_moment_slope_with_log_volume": 2.12, "hydrostatic_bulk_modulus_GPa": 225}, "ground_state": {"method": "r²SCAN", "program": "dft", "energy_above_hull_meV_per_atom": 90, "magnetic_order": "ferromagnetic"}, "notes_on_the_results": {"notes": ["With 2% less and more volume (steps of 0.02 in ln V), and the shape and atoms relaxed, in the same magnetic order, the pressure changes by +4.70 and −4.30 GPa, which is a bulk modulus of 225 GPa. Each 1% of volume changes a by 0.36% and c by 0.29%.", "The integral of the spin density's size, which is 0.20 μB per atom, changes by −3.62% when squeezed and by +4.88% when stretched, so d ln m/d ln V is 2.12. The net moment changes by −0.028 and +0.039 μB per formula unit.", "Its elastic constants didn't settle whether the structure is mechanically stable, and these results are for it with its symmetry kept.", "The remaining notes are on the crystal's structure and ground state.", "DFT often gives a metal weak moments that the real one lacks, so this one's may not be real."]}, "run_times": {"this_property": ["r²SCAN relaxation in a fixed cell, 5 runs (5 atoms, 1,152 k-points, spin-polarised, 1 step): 8 to 10 s each on 16 vCPUs (Intel Xeon), summing to 45 s."]}}